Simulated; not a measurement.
{"formula": "ZnSeO3", "space_group": "Pbca", "property": "relaxed structure and ground state", "method": {"name": "r²SCAN+D3", "program": "dft", "in_general": "The crystal is relaxed with density functional theory in a plane-wave PAW code, using r²SCAN+D3, with spin. That is r²SCAN, a meta-GGA functional, with the D3(BJ) correction for dispersion forces. DFT starts from a learned potential's guess (PET-MAD or PET-OMat) where that lies near the starting structure, and from the starting structure too where the guess goes far. A few collinear magnetic orders are tried wherever a moment survives, and the relaxation keeps the starting symmetry unless such an order lowers it. All this is at 0 K, for perfectly ordered crystals, without zero-point energy, spin–orbit coupling or a Hubbard U. D3 adds an attraction between pairs of atoms, whose strength goes by their elements and their numbers of neighbours. It is used with Becke–Johnson damping and without its three-body term. D4 has one, but its pair terms differ too, since they depend on charges and have other fitted numbers. In the binding between layers, chains or molecules, that difference outweighed the triples in about half of 38 crystals that we compared. For some elements the pairs' strength can change abruptly with the number of neighbours, which put steps of up to 75 meV per atom in the energies of their measured crystals as we scaled the cells. Such steps turned up with Cr, Mn, Fe, Co, Ni, Ge, Mo, Tc, Ru, Pd, In, Sn, W, Re, Tl and Pb, though seldom with some of them."}, "values": {"volume_Å3_per_atom": 13.21, "density_g_per_cm3": 4.84, "formation_energy_eV_per_atom": -1.208, "band_gap_eV": 4.71, "least_direct_gap_eV": 4.71, "magnetic_order": "none"}, "structure": {"cell": {"a": 6.183, "b": 11.991, "c": 7.127}, "sites": [["Zn", "8c", 0.1357, 0.0955, 0.1072], ["Se", "8c", 0.1103, 0.1431, 0.5477], ["O", "8c", 0.0189, 0.5923, 0.1512], ["O", "8c", 0.1565, 0.5664, 0.5339], ["O", "8c", 0.2005, 0.2334, 0.9644]], "relaxed_in": "r²SCAN+D3", "starting_structure": "a measured one from the Crystallography Open Database", "before_relaxation": {"space_group": "Pbca", "cell": {"a": 6.225, "b": 11.976, "c": 7.188}, "sites": [["Zn", "8c", 0.1352, 0.0957, 0.1074], ["Se", "8c", 0.1118, 0.1425, 0.5445], ["O", "8c", 0.0154, 0.5932, 0.1518], ["O", "8c", 0.1602, 0.5655, 0.5311], ["O", "8c", 0.202, 0.234, 0.9657]]}}, "measured": ["Measured at an unlisted temperature: a = 6.225 Å, b = 11.976 Å and c = 7.188 Å (Bensch and Günter, Zeitschrift für Kristallographie 174, 291, 1986; COD 9017370). The relaxed volume is 1.4% smaller. In the measured cell, the relaxed fractional coordinates put every atom within 0.04 Å of its measured place."], "notes_on_the_results": {"notes": ["Relaxed ZnSeO₃: space group Pbca, 40 atoms in the primitive cell, 13.21 Å³ per atom, 4.84 g/cm³", "Neighbours: Zn has 5 O at 1.97 to 2.16 Å. Se has 3 O (1 at 1.69, 1 at 1.71 and 1 at 1.74 Å) [SeO₃ trigonal pyramid]. O1 has 1 Se at 1.74 Å and 2 Zn at 1.97 and 2.16 Å. O2 has 1 Se at 1.71 Å and 2 Zn at 2.01 and 2.10 Å. O3 has 1 Se at 1.69 Å and 1 Zn at 1.98 Å (Se–O–Zn 119°). The shortest Zn–Zn distance is 3.22 Å.", "Formation energy: −1.208 eV per atom, from hcp Zn (space group P6_3/mmc), trigonal Se (space group P3_121) and O₂ molecules.", "Magnetism: no moments survive from a start with parallel spins.", "Band gap (r²SCAN+D3): 4.71 eV, direct, at a point near k = (0.25, 0, 0.34). Here k is in the reciprocal axes of the conventional cell."]}, "run_times": {"this_calculation": ["The learned potential PET-MAD, first guess at the structure, which DFT may not use (40 atoms): 11 s on 4 vCPUs (Intel Xeon).", "r²SCAN+D3 single point, 2 runs (40 atoms): 11 s (18 k-points, spin-polarised) and 23 s (72 k-points) on 16 vCPUs (AMD EPYC).", "r²SCAN+D3 relaxation (40 atoms, 18 k-points, 6 steps): 18 s on 16 vCPUs (AMD EPYC).", "r²SCAN+D3 single point with band energies, 3 runs (40 atoms, 18 k-points): from 14 s (bands at 21 k-points) to 26 s (bands at 60 k-points) on 16 vCPUs (AMD EPYC), summing to 61 s.", "s-dftd3, D3 dispersion energies at several volumes (40 atoms): 1 s on 4 vCPUs (Intel Xeon).", "Together these used 31 vCPU-minutes."]}}